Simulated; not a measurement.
{"formula": "Cd3P2", "space_group": "P4_2/nmc", "property": "an insulator's quasiparticle gap, with spin–orbit coupling", "method": {"name": "G₀W₀ with spin–orbit coupling, starting from the crystal as relaxed in r²SCAN", "program": "dft", "run_in": "G₀W₀ with spin–orbit coupling", "as_run": ["G₀W₀ from r²SCAN, by the DFT code, on the structure that r²SCAN relaxed in the DFT code, with the screening's full dependence on frequency and without phonons. Each band edge is then moved as spin–orbit coupling moves it in r²SCAN."], "by_quantity": ["band gap, least direct gap: G₀W₀ from r²SCAN, plus r²SCAN's shift by spin–orbit coupling"], "in_general": "One step of many-body perturbation theory corrects the band edges, usually r²SCAN's. With elements beyond Ni, each then moves as spin–orbit coupling moves it in r²SCAN. Excitons and phonons are left out. On 23 heavy-atom crystals it missed measured gaps by 0.2 eV on average and 0.9 at worst, mostly too wide. Beyond those, CsF's was 0.8 too narrow. Copper's filled d levels make gaps about 1 eV too narrow, probably partly because our basis is incomplete. The DFT code calculates the quasiparticle levels, and r²SCAN's with and without the coupling. Our own scripts extrapolate the first in plane waves and k-points, interpolate them onto the crystal's denser bands, and add the coupling's effect.", "caveats": ["No parameter was fitted to measurement, but r²SCAN is G₀W₀'s usual start here because it came nearest to measured gaps in tests, which may have included this crystal.", "This is the tetragonal Cd₃P₂, of the Zn₃P₂ type. It has also been described as cubic."]}, "notes": ["G₀W₀ from r²SCAN, by the DFT code, on the structure that r²SCAN relaxed in the DFT code, with the screening's full dependence on frequency and without phonons. Each band edge is then moved as spin–orbit coupling moves it in r²SCAN."], "values": {"band_gap_by_G₀W₀_plus_r²SCAN's_shift_by_spin–orbit_coupling_in_eV": 0.44, "least_direct_gap_by_G₀W₀_plus_r²SCAN's_shift_by_spin–orbit_coupling_in_eV": 0.44, "excess_of_the_least_direct_gap_over_the_band_gap_by_G₀W₀_plus_r²SCAN's_shift_by_spin–orbit_coupling_in_eV": 0}, "structure": {"origin_choice": 2, "cell": {"a": 8.788, "c": 12.341}, "sites": [["Cd", "8g", 0.25, 0.0398, 0.1325], ["Cd", "8g", 0.25, 0.5068, 0.3998], ["Cd", "8g", 0.25, 0.5355, 0.8511], ["P", "4c", 0.75, 0.25, 0.0073], ["P", "4d", 0.25, 0.25, 0.4906], ["P", "8f", 0.0075, 0.9925, 0.25]], "relaxed_in": "r²SCAN", "starting_structure": "a calculated one from the Materials Project"}, "notes_on_the_results": {"notes": ["Band gap in G₀W₀, with spin–orbit coupling: 0.44 eV, direct, at Γ. Without the coupling the band gap is 0.44 eV. The steps and the error that follow are of that gap.", "In r²SCAN, G₀W₀'s two edge states lie 0.38 eV apart. With bare exact exchange in place of r²SCAN's exchange and correlation they would lie 5.2 eV apart, so screening takes back 4.8 eV. The quasiparticles' weights Z are 0.72 at the top and 0.74 at the bottom.", "Convergence: 8 k-points, with the screening and the empty bands cut off at 100 eV, give an unconverged 0.41 eV. Extrapolating the mesh, from 4 and 8 points, changes that by −0.01 eV. Extrapolating the basis, by runs with harder PAW files and cutoffs of up to 260 eV on a coarser mesh, and by a remainder that is fitted to higher cutoffs in small cells, changes it by +0.04 eV. The numerical error is about ±0.05 eV, mostly from the basis."], "on_the_method": {"caveats": ["The numerical error is about ±0.05 eV, mostly from the basis."], "uncertainty_of_the_calculation": {"band gap": "0.05 eV"}}}, "run_times": {"this_calculation": ["G₀W₀@r²SCAN quasiparticle energies with their ground state, 3 runs (40 atoms): from 22 s (1 k-point, 2,444 bands, 100 eV screening cutoff) to 66 s (4 k-points, 2,444 bands, 100 eV screening cutoff) on 16 vCPUs (AMD EPYC), summing to 2.0 min.", "G₀W₀@r²SCAN quasiparticle energies with their ground state, 3 runs (40 atoms): from 1.8 min (1 k-point, 4,867 bands, 165 eV screening cutoff) to 4.2 min (1 k-point, 9,354 bands, 260 eV screening cutoff) on 60 vCPUs (AMD EPYC), summing to 8.3 min.", "r²SCAN single point with band energies (40 atoms, 36 k-points, bands at 1 k-point): 11 s on 16 vCPUs (AMD EPYC).", "r²SCAN+SOC single point with band energies (40 atoms, 3×3×3 k-mesh, with a search for the band edges over many further k-points): 1.9 min on 16 vCPUs (Intel Xeon).", "Together these used 9.4 vCPU-hours."]}}